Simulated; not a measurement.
{"subject": "A step of wet etching: the Mo–O bond of MoO₂(OH)–OMoO₂OH, attacked in water by H₃PO₄, with 4 further water molecules", "context": "The cluster is a free molecule that stands for one site of MoO₃, as on the metal in an oxidising bath, with no lattice to hold it. A metal starts with at most four neighbours here, fewer than it has in many solids, and so may react far more easily than its film. Its levels include its uptake of water, which is taken to be fast, so they aren't like for like with a nonmetal's. It can take up only the case's own few waters, which it shares with any second metal, so it may still have too few. The etchant is met in hot phosphoric acid. Clusters and etchants are crossed systematically, so this needn't be a workable etch, and one step's rate isn't a film's etch rate.", "cluster_smiles": "[O]=[Mo](=[O])([OH])[O:2][Mo:1](=[O])(=[O])[OH]", "etchant_smiles": "[OH:3]P(O)(O)=O", "numbered_atoms": "1 is the centre, 2 leaves it, and 3 or an atom like it attacks. Protons on N, O, S and halogens are free to move, so the names are of the starting forms.", "total_charge": 0, "method": {"search": "A learned potential (OrbMol-v2), with a correction for the solvent that we fitted to DFT, searched at random for the complexes, intermediates and saddles, with protons passing directly or by way of the other molecules. It kept only paths on which the named etchant breaks the named bond, though a water may bind the centre too, and which leave the cluster's other bonds whole. So an attack by another of the molecules, on another bond or on a capping group may be faster. It also left out structures with a further bridge to a metal, which can be much lower. Most of that search ran on a quicker network that we taught to copy the potential, which then refined the lowest. A second search tried more of the waters on each metal, and other ways of sharing them and their protons, at the minima and saddles of the likelier paths, and a third did so again at those that then seemed to decide the barrier. DFT converged those that seemed clearly lower, and ωB97M-V chose among them. B3LYP-D4 binds each of a metal's ligands about 10 kJ/mol more weakly than ωB97M-V. That, and its liking for H₃O⁺, were then allowed for in choosing those forms, the paths and the side wells. All structures are closed shells, so no path by way of radicals, or of the solid's own electrons and holes, was searched.", "structures_and_vibrations": "B3LYP-D4 in PySCF, in a C-PCM continuum of water with SMD's radii (but at least 2 Å for metals), then converged the lowest candidates, followed each saddle downhill to both its ends by relaxations in short steps, and gave the vibrations, by differences of its forces. Its basis is def2-SVP on H to F, and def2-TZVP on heavier atoms without the main groups' f functions, with diffuse functions on N, chalcogens and halogens. Every structure, vibration and energy here is from DFT or beyond. ", "energies": "Final energies are single points by PySCF, in the def2-TZVPD basis with density fitting, in SMD's continuum of water at 25 °C, with SMD18's radii for Br and I and at least 2 Å for each metal. Elements past Kr have def2's scalar-relativistic core potentials, and there is no other relativity, no spin–orbit coupling and no counterpoise correction. The second continuum is C-PCM, with 1.2 times the van der Waals radii (1.32 Å for H, and at least 2.4 Å for metals) and no surface tensions. The values in a vacuum are on the same structures. There most ions with two or more negative charges don't bind their last electrons, which only the basis holds in. CCSD(T) is a composite estimate of its basis limit in a vacuum, with ωB97M-V's solvation energy added: Hartree–Fock in quadruple zeta, MP2's correlation extrapolated from triple and quadruple zeta (both by PySCF), and Psi4's DLPNO-CCSD(T) less its local MP2 in triple zeta, with its normal cut-offs, but for a tight one on pairs and looser ones on triples. The bases are jun-cc-pV(n+d)Z for H, B to F and Al to Cl, cc-pwCVnZ for the d block, and aug-cc-pwCVnZ less its highest diffuse shell for the heavier p block, with core potentials from Cu on. The d block's outer cores and the heavier p block's d shells are correlated, and other cores are frozen. On 14 small reactions of ours, the local approximation was 0.014 eV (0.6% of their mean size) from canonical CCSD(T) on average, and at most 0.04 eV (3%), and bound every complex a little too weakly.", "charges_and_bond_orders": "Charges, Wiberg's bond orders (both in intrinsic atomic orbitals) and frontier levels are ωB97M-V's in SMD. Atoms are numbered by their lines in that point's own structure, and angles are in degrees.", "free_energies": "A free energy adds to each method's energy the zero-point and thermal terms of a rigid rotor and harmonic oscillator, with Grimme's free-rotor entropy for soft modes, at 1 mol/L. Each state is the lowest arrangement that was found for it, with no symmetry number or entropy of conformers, so values are for one bond. Changes of conformer and of hydrogen bonds, the moves of protons away from an intermediate's centre or within the reactants' and products' complexes, and a metal's uptake of water are all taken to be fast.", "barriers_and_rates": "The barrier is the largest rise in free energy along the path, from the separate reactants, their complex, or any intermediate that is reached before that rise's top. B3LYP-D4, with estimated thermal terms, judges which minima off the path are so reached. But where such a minimum seemed deep enough to raise the barrier, and its way in lay within about 30 kJ/mol of that top, ωB97M-V at 25 °C settles it for all methods. Every method's barrier is along the path that is lowest by ωB97M-V, which needn't be its own lowest. Rates are Eyring's, with no tunnelling or recrossing. The continuum is that of pure water at 25 °C at every temperature, which is a rough stand-in for a hot or concentrated bath, and its own entropy is counted in the energy. Bringing molecules together costs a gas's entropy here, so a barrier from the separate reactants probably grows too fast with temperature, by roughly 15 kJ/mol in 100 K, and these rates give no reliable activation energy."}, "known_errors": "These calculations missed their check against measurements, in every method. On 31 measured rates of molecules in water, ωB97M-V's barriers are 13 kJ/mol (17%) off on average, which is over a hundredfold in rate. It orders 49 of 53 clearly different pairs of molecules' rates rightly, but its differences are about as far off as the measured ones are large. Against 19 etch rates of Si, Ge and their compounds, each taken as one site's barrier, it's 27 kJ/mol (30%) off, and orders only 16 of 21 clear pairs rightly, so it doesn't predict selectivities. Its 22 activation energies are 30 kJ/mol (51%) too low on average. No molecule tested an oxidation, fluoride's attack on Si, or any bond of Si or Ge but Si–O, and nothing tested HfO₂, ZrO₂, a low-k film or any III–V compound but AlN. For metals, ωB97M-V's barriers are 15 kJ/mol (29%) too low on average for eight exchanges on dissolved Al and Ga. Against nine etch rates of metals' oxides they are 44 (54%) too low, and order only 8 of 14 clear pairs rightly. In our own tests, three new searches in place of the one, with an earlier and less thorough way of following them up, moved 102 barriers by 4 kJ/mol (6%) on average, 13 of them by over 10, and by at most 26. Converging and vibrating the structures again in a triple-zeta basis on every atom moved 21 smaller cases' barriers by 1.2 kJ/mol (1.4%) on average, and by at most 4. The forces leave out the grid's response. Adding it, on a finer grid, moved 34 structures' free energies by 0.3 kJ/mol on average (0.4% of a typical barrier), and by at most 3.", "separate_reactants": {"about": "The zero of every level is the cluster alone at 1 mol/L, and the etchant together with its waters at 1 mol/L, each in the continuum. Its metal has taken up no more water there, so the other levels include any that it then binds.", "cluster": {"centre": "Mo6", "centre's_charge": 1.97, "centre's_neighbours": [{"atoms": "Mo6–O5", "group": "O(Mo), which leaves", "length_ang": 1.88, "bond_order": 0.76, "charge": -0.8, "hydrogen_bonds_accepted": 0}, {"atoms": "Mo6–O7", "group": "O", "length_ang": 1.697, "bond_order": 1.72, "charge": -0.62, "hydrogen_bonds_accepted": 0, "angle_from_the_leaving_atom": 110}, {"atoms": "Mo6–O8", "group": "O", "length_ang": 1.695, "bond_order": 1.73, "charge": -0.61, "hydrogen_bonds_accepted": 0, "angle_from_the_leaving_atom": 108}, {"atoms": "Mo6–O9", "group": "OH", "length_ang": 1.867, "bond_order": 0.87, "charge": -0.77, "hydrogen_bonds_accepted": 0, "angle_from_the_leaving_atom": 111}], "highest_filled_eV": -11.493, "lowest_empty_eV": -0.696, "imaginary_modes_counted_as_real_per_cm": ["28i"]}, "etchant_with_its_waters": {"molecules": "H₃PO₄ + 4 H₂O", "highest_filled_eV": -11.133}}, "mechanism": "binding first: the metal takes a new group, beside its waters or in place of one, and the bond breaks afterwards", "lowest_path_found": [{"point": "the reactants' complex", "molecules": "Mo₂HO₇⁻ + H₃PO₄ + H₃O⁺ + 3 H₂O", "free_energy_at_25_C_kJ_per_mol": {"ωB97M-V": 4.6, "PBE0-D3(BJ)": -20.3, "r²SCAN-D4": -19.9, "LC-ωPBE-D3(BJ)": -4.2, "ωB97M-V in C-PCM": 0.5}, "energy_without_thermal_terms_by_ωB97M-V_kJ_per_mol": -71.0, "centre": "Mo6", "centre's_charge": 1.96, "centre's_neighbours": [{"atoms": "Mo6–O5", "group": "O(Mo), which leaves", "length_ang": 1.862, "bond_order": 0.82, "charge": -0.82, "hydrogen_bonds_accepted": 0}, {"atoms": "Mo6–O7", "group": "O", "length_ang": 1.7, "bond_order": 1.71, "charge": -0.63, "hydrogen_bonds_accepted": 0, "angle_from_the_leaving_atom": 110}, {"atoms": "Mo6–O8", "group": "O", "length_ang": 1.718, "bond_order": 1.58, "charge": -0.67, "hydrogen_bonds_accepted": 1, "angle_from_the_leaving_atom": 109}, {"atoms": "Mo6–O9", "group": "OH", "length_ang": 1.843, "bond_order": 0.95, "charge": -0.76, "hydrogen_bonds_accepted": 0, "angle_from_the_leaving_atom": 110}]}, {"point": "saddle 1", "what": "Between the two ends of its descents, Mo6–O14 forms.", "unstable_mode_per_cm": "75i", "that_mode_mostly_changes": ["Mo6–O14"], "free_energy_at_25_C_kJ_per_mol": {"ωB97M-V": 10.3, "PBE0-D3(BJ)": -10.7, "r²SCAN-D4": -11.8, "LC-ωPBE-D3(BJ)": 2.5, "ωB97M-V in C-PCM": -0.7}, "energy_without_thermal_terms_by_ωB97M-V_kJ_per_mol": -69.2, "centre": "Mo6", "centre's_charge": 1.95, "centre's_neighbours": [{"atoms": "Mo6–O5", "group": "O(Mo), which leaves", "length_ang": 1.848, "bond_order": 0.85, "charge": -0.81, "hydrogen_bonds_accepted": 0}, {"atoms": "Mo6–O7", "group": "O", "length_ang": 1.694, "bond_order": 1.75, "charge": -0.59, "hydrogen_bonds_accepted": 0, "angle_from_the_leaving_atom": 108}, {"atoms": "Mo6–O8", "group": "O", "length_ang": 1.714, "bond_order": 1.61, "charge": -0.65, "hydrogen_bonds_accepted": 1, "angle_from_the_leaving_atom": 109}, {"atoms": "Mo6–O9", "group": "OH", "length_ang": 1.876, "bond_order": 0.85, "charge": -0.76, "hydrogen_bonds_accepted": 1, "angle_from_the_leaving_atom": 114}, {"atoms": "Mo6–O14", "group": "O(P)", "length_ang": 3.058, "bond_order": 0.04, "charge": -1.01, "hydrogen_bonds_accepted": 2, "angle_from_the_leaving_atom": 80}]}, {"point": "intermediate 1", "what": "an intermediate with the bond whole, and a new group other than water on the metal", "molecules": "Mo₂H₇PO₁₂ + 3 H₂O", "free_energy_at_25_C_kJ_per_mol": {"ωB97M-V": -19.7, "PBE0-D3(BJ)": -18.7, "r²SCAN-D4": -27.6, "LC-ωPBE-D3(BJ)": -24.9, "ωB97M-V in C-PCM": -39.4}, "energy_without_thermal_terms_by_ωB97M-V_kJ_per_mol": -98.8, "centre": "Mo6", "centre's_charge": 1.88, "centre's_neighbours": [{"atoms": "Mo6–O5", "group": "O(Mo), which leaves", "length_ang": 1.943, "bond_order": 0.65, "charge": -0.79, "hydrogen_bonds_accepted": 0}, {"atoms": "Mo6–O7", "group": "O", "length_ang": 1.693, "bond_order": 1.81, "charge": -0.55, "hydrogen_bonds_accepted": 0, "angle_from_the_leaving_atom": 100}, {"atoms": "Mo6–O8", "group": "O", "length_ang": 1.703, "bond_order": 1.76, "charge": -0.57, "hydrogen_bonds_accepted": 0, "angle_from_the_leaving_atom": 99}, {"atoms": "Mo6–O9", "group": "OH₂", "length_ang": 2.081, "bond_order": 0.41, "charge": -0.71, "hydrogen_bonds_accepted": 0, "angle_from_the_leaving_atom": 159}, {"atoms": "Mo6–O14", "group": "O(P)", "length_ang": 2.074, "bond_order": 0.4, "charge": -1.0, "hydrogen_bonds_accepted": 0, "angle_from_the_leaving_atom": 86}, {"atoms": "Mo6–O15", "group": "OH₂", "length_ang": 2.467, "bond_order": 0.14, "charge": -0.72, "hydrogen_bonds_accepted": 1, "angle_from_the_leaving_atom": 83}]}, {"point": "saddle 2", "what": "Between the two ends of its descents, H30 moves from O18 to O5.", "unstable_mode_per_cm": "631i", "that_mode_mostly_changes": ["O5–H30", "O18–H30"], "free_energy_at_25_C_kJ_per_mol": {"ωB97M-V": 9.9, "PBE0-D3(BJ)": 11.2, "r²SCAN-D4": -3.2, "LC-ωPBE-D3(BJ)": 2.1, "ωB97M-V in C-PCM": -5.2}, "energy_without_thermal_terms_by_ωB97M-V_kJ_per_mol": -57.5, "centre": "Mo6", "centre's_charge": 1.89, "centre's_neighbours": [{"atoms": "Mo6–O5", "group": "O(Mo), which leaves", "length_ang": 2.262, "bond_order": 0.23, "charge": -0.83, "hydrogen_bonds_accepted": 1}, {"atoms": "Mo6–O7", "group": "O", "length_ang": 1.7, "bond_order": 1.75, "charge": -0.59, "hydrogen_bonds_accepted": 0, "angle_from_the_leaving_atom": 90}, {"atoms": "Mo6–O8", "group": "O", "length_ang": 1.708, "bond_order": 1.72, "charge": -0.59, "hydrogen_bonds_accepted": 1, "angle_from_the_leaving_atom": 164}, {"atoms": "Mo6–O9", "group": "OH", "length_ang": 1.911, "bond_order": 0.8, "charge": -0.8, "hydrogen_bonds_accepted": 0, "angle_from_the_leaving_atom": 80}, {"atoms": "Mo6–O14", "group": "O(P)", "length_ang": 1.985, "bond_order": 0.51, "charge": -0.95, "hydrogen_bonds_accepted": 0, "angle_from_the_leaving_atom": 80}, {"atoms": "Mo6–O15", "group": "OH₂", "length_ang": 2.38, "bond_order": 0.16, "charge": -0.73, "hydrogen_bonds_accepted": 0, "angle_from_the_leaving_atom": 72}], "other_changing_bonds": [{"atoms": "O5–H30", "length_ang": 1.213, "bond_order": 0.4}, {"atoms": "O18–H30", "length_ang": 1.198, "bond_order": 0.42}]}, {"point": "intermediate 2", "what": "an intermediate with the bond whole, and a new group other than water on the metal", "molecules": "Mo₂H₇PO₁₂ + 3 H₂O", "free_energy_at_25_C_kJ_per_mol": {"ωB97M-V": -0.4, "PBE0-D3(BJ)": 3.7, "r²SCAN-D4": -6.9, "LC-ωPBE-D3(BJ)": -6.6, "ωB97M-V in C-PCM": -15.9}, "energy_without_thermal_terms_by_ωB97M-V_kJ_per_mol": -74.8, "centre": "Mo6", "centre's_charge": 1.88, "centre's_neighbours": [{"atoms": "Mo6–O5", "group": "OH(Mo), which leaves", "length_ang": 2.341, "bond_order": 0.18, "charge": -0.8, "hydrogen_bonds_accepted": 0}, {"atoms": "Mo6–O7", "group": "O", "length_ang": 1.7, "bond_order": 1.75, "charge": -0.59, "hydrogen_bonds_accepted": 0, "angle_from_the_leaving_atom": 89}, {"atoms": "Mo6–O8", "group": "O", "length_ang": 1.695, "bond_order": 1.78, "charge": -0.57, "hydrogen_bonds_accepted": 0, "angle_from_the_leaving_atom": 165}, {"atoms": "Mo6–O9", "group": "OH", "length_ang": 1.898, "bond_order": 0.82, "charge": -0.8, "hydrogen_bonds_accepted": 0, "angle_from_the_leaving_atom": 81}, {"atoms": "Mo6–O14", "group": "O(P)", "length_ang": 2.004, "bond_order": 0.49, "charge": -0.96, "hydrogen_bonds_accepted": 0, "angle_from_the_leaving_atom": 75}, {"atoms": "Mo6–O15", "group": "OH₂", "length_ang": 2.432, "bond_order": 0.15, "charge": -0.71, "hydrogen_bonds_accepted": 1, "angle_from_the_leaving_atom": 77}]}, {"point": "saddle 3", "what": "Between the two ends of its descents, Mo6–O5 breaks.", "unstable_mode_per_cm": "73i", "that_mode_mostly_changes": ["O5–Mo6"], "free_energy_at_25_C_kJ_per_mol": {"ωB97M-V": 25.3, "PBE0-D3(BJ)": 19.2, "r²SCAN-D4": 12.5, "LC-ωPBE-D3(BJ)": 18.2, "ωB97M-V in C-PCM": 18.8}, "energy_without_thermal_terms_by_ωB97M-V_kJ_per_mol": -48.0, "centre": "Mo6", "centre's_charge": 1.92, "centre's_neighbours": [{"atoms": "Mo6–O5", "group": "OH(Mo), which leaves", "length_ang": 3.049, "bond_order": 0.04, "charge": -0.79, "hydrogen_bonds_accepted": 0}, {"atoms": "Mo6–O7", "group": "O", "length_ang": 1.709, "bond_order": 1.69, "charge": -0.6, "hydrogen_bonds_accepted": 1, "angle_from_the_leaving_atom": 86}, {"atoms": "Mo6–O8", "group": "O", "length_ang": 1.686, "bond_order": 1.82, "charge": -0.55, "hydrogen_bonds_accepted": 0, "angle_from_the_leaving_atom": 168}, {"atoms": "Mo6–O9", "group": "OH", "length_ang": 1.89, "bond_order": 0.83, "charge": -0.78, "hydrogen_bonds_accepted": 0, "angle_from_the_leaving_atom": 65}, {"atoms": "Mo6–O14", "group": "O(P)", "length_ang": 1.931, "bond_order": 0.61, "charge": -0.92, "hydrogen_bonds_accepted": 0, "angle_from_the_leaving_atom": 74}, {"atoms": "Mo6–O15", "group": "OH₂", "length_ang": 2.404, "bond_order": 0.17, "charge": -0.72, "hydrogen_bonds_accepted": 1, "angle_from_the_leaving_atom": 83}]}, {"point": "the products' complex", "molecules": "MoH₈PO₉⁺ + MoHO₄⁻ + 2 H₂O", "free_energy_at_25_C_kJ_per_mol": {"ωB97M-V": -1.7, "PBE0-D3(BJ)": -2.8, "r²SCAN-D4": -12.1, "LC-ωPBE-D3(BJ)": -6.1, "ωB97M-V in C-PCM": -22.0}, "energy_without_thermal_terms_by_ωB97M-V_kJ_per_mol": -76.6, "centre": "Mo6", "centre's_charge": 1.9, "centre's_neighbours": [{"atoms": "Mo6–O5", "group": "OH(Mo), which leaves", "length_ang": 4.058, "bond_order": 0, "charge": -0.81, "hydrogen_bonds_accepted": 2}, {"atoms": "Mo6–O7", "group": "O", "length_ang": 1.696, "bond_order": 1.78, "charge": -0.57, "hydrogen_bonds_accepted": 0}, {"atoms": "Mo6–O8", "group": "O", "length_ang": 1.707, "bond_order": 1.72, "charge": -0.58, "hydrogen_bonds_accepted": 1}, {"atoms": "Mo6–O9", "group": "OH", "length_ang": 1.9, "bond_order": 0.82, "charge": -0.78, "hydrogen_bonds_accepted": 0}, {"atoms": "Mo6–O14", "group": "O(P)", "length_ang": 2.038, "bond_order": 0.43, "charge": -0.96, "hydrogen_bonds_accepted": 0}, {"atoms": "Mo6–O15", "group": "OH₂", "length_ang": 2.341, "bond_order": 0.2, "charge": -0.75, "hydrogen_bonds_accepted": 0}, {"atoms": "Mo6–O18", "group": "OH₂", "length_ang": 2.292, "bond_order": 0.23, "charge": -0.75, "hydrogen_bonds_accepted": 0}]}], "barrier": {"at_25_C_kJ_per_mol": {"ωB97M-V": 45.0, "PBE0-D3(BJ)": 39.5, "r²SCAN-D4": 40.1, "LC-ωPBE-D3(BJ)": 43.2, "ωB97M-V in C-PCM": 58.2}, "range_over_the_methods_kJ_per_mol": 18.7, "that_range_as_percent_of_ωB97M-V's_barrier": 42, "by_ωB97M-V_it_runs": "from intermediate 1 to saddle 3", "its_parts_by_ωB97M-V_kJ_per_mol": {"energy_in_a_vacuum": -12.7, "the_continuum": 63.5, "zero_point_energy": -7.4, "thermal_enthalpy": -1.3, "minus_T_times_entropy": 2.9}, "the_same_rise_by_the_structures'_B3LYP-D4_kJ_per_mol": 46.0}, "rates": [{"celsius": 25, "barrier_by_ωB97M-V_kJ_per_mol": 45.0, "log10_of_the_rate_per_second_with_1_mol_per_L_of_etchant": {"ωB97M-V": 4.9, "PBE0-D3(BJ)": 5.9, "r²SCAN-D4": 5.8, "LC-ωPBE-D3(BJ)": 5.2, "ωB97M-V in C-PCM": 2.6}}, {"celsius": 80, "barrier_by_ωB97M-V_kJ_per_mol": 45.7, "log10_of_the_rate_per_second_with_1_mol_per_L_of_etchant": {"ωB97M-V": 6.1, "PBE0-D3(BJ)": 7.1, "r²SCAN-D4": 6.8, "LC-ωPBE-D3(BJ)": 6.4, "ωB97M-V in C-PCM": 4.2}}, {"celsius": 160, "barrier_by_ωB97M-V_kJ_per_mol": 56.7, "log10_of_the_rate_per_second_with_1_mol_per_L_of_etchant": {"ωB97M-V": 6.1, "PBE0-D3(BJ)": 6.9, "r²SCAN-D4": 7.7, "LC-ωPBE-D3(BJ)": 7.0, "ωB97M-V in C-PCM": 5.7}}], "another_path": {"mechanism": "binding first: the metal takes a new group, beside its waters or in place of one, and the bond breaks afterwards", "points": ["the reactants' complex", "saddle 1", "intermediate 1", {"point": "saddle 4", "what": "Between the two ends of its descents, Mo6–O5 breaks.", "unstable_mode_per_cm": "73i", "that_mode_mostly_changes": ["O5–Mo6"], "free_energy_at_25_C_kJ_per_mol": {"ωB97M-V": 29.1, "PBE0-D3(BJ)": 12.2, "r²SCAN-D4": 10.2, "LC-ωPBE-D3(BJ)": 19.6, "ωB97M-V in C-PCM": 22.2}, "energy_without_thermal_terms_by_ωB97M-V_kJ_per_mol": -42.2, "centre": "Mo6", "centre's_charge": 1.95, "centre's_neighbours": [{"atoms": "Mo6–O5", "group": "O(Mo), which leaves", "length_ang": 2.942, "bond_order": 0.05, "charge": -0.75, "hydrogen_bonds_accepted": 1}, {"atoms": "Mo6–O7", "group": "O", "length_ang": 1.691, "bond_order": 1.76, "charge": -0.58, "hydrogen_bonds_accepted": 0, "angle_from_the_leaving_atom": 79}, {"atoms": "Mo6–O8", "group": "O", "length_ang": 1.695, "bond_order": 1.74, "charge": -0.57, "hydrogen_bonds_accepted": 1, "angle_from_the_leaving_atom": 168}, {"atoms": "Mo6–O9", "group": "OH", "length_ang": 1.874, "bond_order": 0.86, "charge": -0.75, "hydrogen_bonds_accepted": 1, "angle_from_the_leaving_atom": 63}, {"atoms": "Mo6–O10", "group": "O(P)", "length_ang": 1.894, "bond_order": 0.68, "charge": -0.89, "hydrogen_bonds_accepted": 0, "angle_from_the_leaving_atom": 79}]}, "the products' complex"], "barrier_at_25_C_kJ_per_mol": {"ωB97M-V": 48.8, "PBE0-D3(BJ)": 32.5, "r²SCAN-D4": 37.7, "LC-ωPBE-D3(BJ)": 44.6, "ωB97M-V in C-PCM": 61.5}}, "net_reaction": {"about": "That bond's reaction with the neutral reagent, between separate molecules in the continuum with no explicit water, each at 1 mol/L but for water, which is pure. Against eight measured equilibria, ωB97M-V's net reactions are 28 kJ/mol (109%) too favourable for the four in which HF replaces a borate's OH, and 6 (47%) off on average for the rest.", "smiles": "O=P(O)(O)O + [O]=[Mo](=[O])([OH])[O][Mo](=[O])(=[O])[OH] >> O=P(O)(O)[O][Mo](=[O])(=[O])[OH] + [O]=[Mo](=[O])([OH])[OH]", "free_energy_at_25_C_kJ_per_mol": {"ωB97M-V": 11.1, "PBE0-D3(BJ)": 13.2, "r²SCAN-D4": 13.8, "LC-ωPBE-D3(BJ)": 11.1, "CCSD(T)": 18.6, "ωB97M-V in C-PCM": 16.7}, "energy_without_thermal_terms_by_ωB97M-V_kJ_per_mol": 11.8}, "starts_in_the_search": 9384, "series": ["MO₂(OH)–OMO₂OH, in which what changes is the element M", "MoO₂(OH)–OMoO₂OH with each etchant"], "structures_ang": {"the separate cluster": ["O 0.013 0.832 -2.370", "Mo 0.244 -0.690 -1.662", "O 1.974 -1.318 -1.981", "O -0.847 -1.778 -2.377", "O -0.124 -0.597 0.179", "Mo -0.273 0.577 1.640", "O 0.750 1.913 1.423", "O 0.221 -0.248 3.037", "O -2.016 1.222 1.820", "H 2.702 -0.685 -2.125", "H -2.645 0.774 2.417"], "the reactants' complex": ["O 0.854 -0.170 3.346", "Mo -0.635 -0.808 2.732", "O -0.337 -1.552 1.166", "O -1.214 -1.999 3.828", "O -1.930 0.586 2.569", "Mo -2.213 2.186 1.661", "O -2.739 3.394 2.736", "O -3.407 1.952 0.448", "O -0.643 2.729 0.862", "O -0.888 -0.129 -3.262", "P -1.234 0.366 -1.833", "O -2.553 1.186 -2.071", "O -1.628 -0.879 -0.972", "O -0.154 1.193 -1.191", "O 2.597 1.210 1.755", "O 1.646 -2.118 -0.596", "O 0.821 -2.018 -3.243", "O 2.227 0.397 -0.619", "H 0.945 -2.067 0.101", "H 1.305 0.740 -0.879", "H -0.198 -0.904 -3.291", "H -2.963 1.513 -1.229", "H -1.102 -1.084 -0.135", "H -0.404 2.203 0.030", "H 3.498 1.047 2.077", "H 2.289 -2.780 -0.298", "H 2.405 0.715 0.354", "H 1.102 -2.141 -2.303", "H 0.425 -2.863 -3.509", "H 2.127 -0.616 -0.601", "H 1.999 0.711 2.365"], "saddle 1": ["O 1.034 -0.675 3.110", "Mo -0.546 -1.067 2.523", "O -0.402 -1.998 1.035", "O -1.353 -2.017 3.707", "O -1.539 0.526 2.197", "Mo -1.755 2.243 1.550", "O -2.247 3.232 2.835", "O -3.005 2.258 0.378", "O -0.177 3.007 0.882", "O -0.863 -0.194 -3.151", "P -1.372 0.122 -1.717", "O -2.701 0.913 -1.996", "O -1.778 -1.240 -1.053", "O -0.429 0.908 -0.860", "O 2.193 1.501 1.826", "O 1.807 -2.080 -0.515", "O 1.056 -1.878 -3.170", "O 2.065 0.484 -0.501", "H 1.030 -2.165 0.095", "H 1.083 0.666 -0.715", "H -0.096 -0.889 -3.188", "H -2.978 1.448 -1.208", "H -1.252 -1.526 -0.242", "H 0.022 2.643 -0.008", "H 1.832 0.771 2.381", "H 2.483 -2.699 -0.198", "H 2.199 0.875 0.451", "H 1.332 -2.040 -2.235", "H 0.782 -2.743 -3.513", "H 2.116 -0.530 -0.451", "H 1.459 2.141 1.751"], "intermediate 1": ["O -1.199 -0.553 4.079", "Mo -1.222 -2.000 2.933", "O -2.085 -3.275 3.668", "O 0.382 -2.512 2.598", "O -1.982 -1.539 1.313", "Mo -1.648 -0.406 -0.230", "O -3.169 0.321 -0.391", "O -1.629 -1.605 -1.440", "O -0.627 0.831 -1.554", "O 0.318 1.393 3.314", "P 0.321 1.598 1.831", "O 0.350 3.148 1.545", "O 1.625 1.031 1.134", "O -0.884 0.974 1.118", "O 0.675 -1.173 0.091", "O 0.759 -0.151 -3.472", "O 0.167 3.369 -1.104", "O 1.649 -2.375 -2.130", "H 0.207 -0.402 -4.229", "H -0.477 4.011 -1.448", "H 0.305 3.355 0.567", "H -0.087 0.449 -2.334", "H 1.435 0.169 0.657", "H 1.002 3.574 -1.555", "H 0.756 -1.797 0.842", "H 1.106 -0.999 -3.104", "H -0.580 0.227 3.837", "H -0.329 1.757 -1.346", "H 1.051 -1.634 -0.703", "H 2.600 -2.572 -2.147", "H 1.209 -3.215 -2.341"], "saddle 2": ["O -2.032 2.599 -1.334", "Mo -1.509 2.120 0.226", "O -2.597 2.780 1.367", "O 0.170 2.861 0.497", "O -1.583 0.266 0.170", "Mo -0.398 -1.234 1.379", "O -0.547 -2.375 0.128", "O 0.550 -1.997 2.577", "O -2.082 -1.354 2.275", "O 3.304 -0.560 -0.469", "P 1.936 0.184 -0.640", "O 1.298 -0.478 -1.921", "O 2.097 1.662 -0.799", "O 1.087 -0.175 0.598", "O -0.415 0.824 2.572", "O -0.669 0.825 -3.165", "O 3.318 -2.273 1.482", "O -2.241 -0.853 -1.861", "H 0.450 1.220 2.765", "H -2.845 -0.975 1.807", "H 2.438 -2.259 1.907", "H -1.711 -0.353 -2.544", "H 3.443 -3.192 1.196", "H -0.914 0.824 3.405", "H 0.944 2.481 -0.040", "H -0.586 1.028 -4.110", "H 0.590 0.062 -2.379", "H -1.032 1.625 -2.732", "H 3.323 -1.257 0.275", "H -1.948 -0.292 -0.843", "H -1.837 -1.737 -1.790"], "intermediate 2": ["O -1.740 0.957 -2.354", "Mo -1.839 1.274 -0.677", "O -3.312 2.054 -0.369", "O -0.482 2.397 -0.135", "O -1.816 -0.342 0.316", "Mo 0.081 -1.660 0.695", "O -0.551 -2.835 -0.358", "O 1.615 -2.238 1.127", "O -0.838 -2.008 2.319", "O 3.202 -0.180 -0.600", "P 1.911 0.355 -1.297", "O 2.103 -0.180 -2.752", "O 1.749 1.846 -1.211", "O 0.648 -0.329 -0.692", "O 0.573 0.362 1.954", "O 3.348 0.490 1.883", "O 0.119 0.308 -4.313", "O -3.522 -1.223 2.055", "H 0.122 0.370 2.814", "H -1.811 -1.882 2.377", "H -0.593 0.556 -3.681", "H -2.589 -0.585 0.922", "H 0.259 1.098 -4.860", "H 0.298 1.182 1.504", "H 0.448 2.265 -0.577", "H 2.386 0.447 2.085", "H 1.336 0.027 -3.400", "H 3.756 -0.204 2.424", "H 3.311 0.076 0.385", "H -3.933 -0.599 2.675", "H -4.239 -1.797 1.740"], "saddle 3": ["O -2.054 1.751 -1.802", "Mo -1.879 1.884 -0.108", "O -2.953 3.077 0.472", "O -0.149 2.421 0.321", "O -2.303 0.257 0.676", "Mo 0.124 -1.421 1.445", "O -0.711 -2.728 0.727", "O 1.488 -2.124 2.143", "O -1.021 -0.992 2.885", "O 3.062 -0.581 -0.790", "P 1.671 -0.006 -1.205", "O 1.408 -0.709 -2.571", "O 1.621 1.489 -1.261", "O 0.591 -0.528 -0.203", "O 1.019 0.698 2.143", "O 3.726 0.413 1.495", "O -0.918 -0.182 -3.524", "O -2.906 -1.793 -0.744", "H 0.826 0.886 3.076", "H -1.862 -0.581 2.603", "H -1.326 0.503 -2.950", "H -2.604 -0.538 0.099", "H -0.887 0.212 -4.410", "H 0.602 1.429 1.629", "H 0.585 2.126 -0.338", "H 2.819 0.563 1.850", "H 0.494 -0.494 -2.987", "H 4.131 -0.235 2.093", "H 3.401 -0.218 0.107", "H -3.763 -2.191 -0.523", "H -2.233 -2.384 -0.348"], "the products' complex": ["O -2.119 1.518 -2.454", "Mo -1.780 2.539 -1.089", "O -2.644 4.012 -1.265", "O -0.061 2.874 -1.031", "O -2.285 1.628 0.538", "Mo 0.188 -1.441 1.503", "O 0.432 -2.831 0.561", "O 1.543 -1.358 2.538", "O -1.113 -1.987 2.775", "O 3.196 -0.634 -0.930", "P 1.754 -0.133 -1.157", "O 1.192 -1.076 -2.254", "O 1.834 1.327 -1.682", "O 0.902 -0.142 0.105", "O -0.384 0.697 2.266", "O 4.052 -0.720 1.438", "O -1.349 -1.049 -2.423", "O -1.715 -1.071 0.280", "H -0.770 0.676 3.156", "H -1.980 -2.266 2.433", "H -1.792 -1.609 -3.079", "H -2.082 -0.163 0.378", "H -1.669 -0.119 -2.561", "H -1.050 1.159 1.700", "H 1.054 1.955 -1.433", "H 4.355 0.141 1.770", "H 0.173 -1.068 -2.387", "H 3.256 -0.940 1.969", "H 3.567 -0.624 0.048", "H -3.109 1.892 0.983", "H -1.595 -1.189 -0.695"], "saddle 4": ["O 1.881 1.970 2.194", "Mo 0.580 0.980 2.752", "O -0.858 1.311 1.792", "O 0.291 1.400 4.575", "O 1.003 -0.692 2.560", "Mo 1.075 -1.751 -0.184", "O 2.669 -2.011 0.320", "O 0.869 -2.593 -1.641", "O -0.161 -2.514 1.000", "O 0.833 0.097 -0.518", "P 0.367 1.253 -1.487", "O -0.409 2.246 -0.561", "O -0.442 0.753 -2.631", "O 1.651 1.972 -1.986", "O -2.492 -0.648 -1.908", "O -1.825 -3.063 -2.493", "O 3.144 2.792 -0.092", "O -2.412 -0.677 0.639", "H -0.348 0.871 5.085", "H 0.038 -2.207 1.916", "H 2.267 2.336 -1.236", "H -0.628 1.917 0.376", "H -1.716 -0.076 -2.238", "H 2.704 2.514 0.750", "H -2.270 -1.613 -2.175", "H -2.468 -0.615 -0.870", "H -1.907 -3.284 -3.435", "H 3.187 3.760 -0.052", "H -1.848 -1.453 0.819", "H -1.912 0.072 1.041", "H -0.864 -3.049 -2.311"]}, "run_times": ["search by a learned potential (OrbMol-v2) plus a model of solvation (31 atoms): 783 s on 32 vCPUs (Intel Xeon).", "convergence of saddles, with the descents to their ends, by B3LYP-D4 in C-PCM water, in PySCF, 9 runs (31 atoms): 814 to 2,564 s each on 16 vCPUs (AMD EPYC, Intel Xeon).", "relaxation of the lowest candidates by B3LYP-D4 in C-PCM water, in PySCF, 13 runs (31 atoms): 214 to 1,635 s each on 16 vCPUs (AMD EPYC, Intel Xeon).", "search by a learned potential (OrbMol-v2) plus a model of solvation, 6 runs (11 to 31 atoms): 102 to 1,295 s each on 16 vCPUs (AMD EPYC, Intel Xeon).", "vibrations by B3LYP-D4 in C-PCM water, in PySCF, 13 runs (31 atoms): 1,535 to 2,873 s each on 32 vCPUs (AMD EPYC, Intel Xeon).", "def2-TZVPD single points in PySCF, in four functionals in SMD water, and in ωB97M-V also in C-PCM and a vacuum, 19 runs (31 atoms): 973 to 1,380 s each on 16 vCPUs (AMD EPYC, Intel Xeon).", "relaxation of the lowest candidates by B3LYP-D4 in C-PCM water, in PySCF, 4 runs (11 to 20 atoms): 146 to 607 s each on 8 vCPUs (AMD EPYC, Intel Xeon).", "vibrations by B3LYP-D4 in C-PCM water, in PySCF, 4 runs (11 to 20 atoms): 150 to 352 s each on 16 vCPUs (AMD EPYC, Intel Xeon).", "def2-TZVPD single points in PySCF, in four functionals in SMD water, and in ωB97M-V also in C-PCM and a vacuum, 6 runs (7 to 20 atoms): 109 to 608 s each on 4 vCPUs (AMD EPYC, Intel Xeon).", "search by a learned potential (OrbMol-v2) plus a model of solvation, 2 runs (7 to 8 atoms): 157 to 161 s each on 4 vCPUs (AMD EPYC).", "relaxation of the lowest candidates by B3LYP-D4 in C-PCM water, in PySCF, 2 runs (7 to 8 atoms): 66 to 100 s each on 4 vCPUs (AMD EPYC).", "vibrations by B3LYP-D4 in C-PCM water, in PySCF, 2 runs (7 to 8 atoms): 68 to 79 s each on 4 vCPUs (AMD EPYC)."]}